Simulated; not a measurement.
{"formula": "Y2Zn3Ge", "space_group": "Fmmm", "property": "orbital make-up of the electronic states", "method": {"name": "r²SCAN, with Löwdin's projections of the states", "program": "our DFT code", "known_error": "In our tests on 61 crystals, our DFT code and VASP agreed within 0.05 eV on a centre and 1 point on a share nine times in ten, but another choice of orbitals often changes a share by 10 to 60% of itself, and typically moves a centre by 0.1 eV, or by 0.3 for an early metal's d and 0.7 for a metal's p."}, "notes": ["Our DFT code projects the states on free atoms' orbitals, made orthogonal by Löwdin's method, and our own script averages over energy, so counts and shares are approximate.", "A shell's centre is the mean energy of the middle 80% of its filled states, over all its element's atoms, and its marks are the means around their 10% and 90% points. Its count includes its share of the bonds, so a formally empty shell has one too.", "In our tests against measurement (in arXiv:1505.05245 and arXiv:2007.11150), r²SCAN put the d states of Zn and Cd 1.6 to 3.2 eV too high.", "Energies are from the Fermi level, and states are counted down to −17 eV. A shell may have gaps between its marks, so its centre is a mean and needn't be a level. Weight in a distant band can pull a mark far out, and the centre too.", "Densities of states are of both spins, and are converged to about 5%, except beside narrow peaks and in dips. Those at the Fermi level are averaged over about 0.1 eV, so beside a steep edge they take in its tail.", "The rest of the states lies in shells that aren't named, such as most elements' outer s, or in no orbital, as between the atoms. Most metals' empty p shells aren't projected on, so their neighbours' counts and shares take in part of that weight.", "The d shell of Y is wide enough to take in part of the neighbours' states, so its weight in the filled states and at the Fermi level can be too high."], "values": {"filled_shells": {"Y 4d": {"electrons_per_atom": 2.5, "centre_eV": -2.14, "lower_mark_eV": -6.5, "upper_mark_eV": -0.2}, "Zn 3d": {"electrons_per_atom": 9.9, "centre_eV": -7.51, "lower_mark_eV": -7.9, "upper_mark_eV": -7.1}, "Ge 4s": {"electrons_per_atom": 1.5, "centre_eV": -8.95, "lower_mark_eV": -10.0, "upper_mark_eV": -4.4}, "Ge 4p": {"electrons_per_atom": 3.6, "centre_eV": -2.76, "lower_mark_eV": -5.9, "upper_mark_eV": -1.1}}, "states_at_the_fermi_level_per_eV_per_atom": 0.59, "mean_states_per_eV_per_atom_in_ranges_from_the_fermi_level": {"−1.5 to 0 eV": 0.49, "−0.3 to 0 eV": 0.51, "0 to 0.3 eV": 0.56, "0 to 1.5 eV": 0.42}, "shares_at_the_fermi_level_percent": {"Y 4d": 71, "Ge 4p": 4, "Zn 3d": 1, "the rest": 24}, "states_at_the_fermi_level_per_eV_per_atom_of_its_element": {"Y 4d": 1.26, "Zn 3d": 0.017, "Ge 4s": 0.009, "Ge 4p": 0.14}}, "structure": {"cell": {"a": 7.387, "b": 8.637, "c": 14.954}, "sites": [["Y", "8f", 0.25, 0.25, 0.25], ["Y", "8g", 0.249, 0, 0], ["Zn", "8i", 0, 0, 0.1651], ["Zn", "16m", 0, 0.2492, 0.0823], ["Ge", "8i", 0, 0, 0.3333]], "relaxed_in": "r²SCAN", "starting_structure": "a calculated one from the Alexandria database"}, "ground_state": {"method": "r²SCAN", "program": "our DFT code", "energy_above_hull_meV_per_atom": 20, "magnetic_order": "none"}, "notes_on_the_results": {"notes": ["Within 1.5 eV of the Fermi level the density of states, per eV and atom and averaged over about 0.1 eV, is highest (0.63) at −0.75 eV. It stays above half of that from −2.78 to +0.68 eV, which reaches beyond those 1.5 eV. Within 1.5 eV of the Fermi level it is lowest (0.29) at the upper end of that range."]}, "run_times": {"this_property": ["Our DFT code, r²SCAN single point with density of states (12 atoms, 7×7×7 k-mesh, 13×13×13 k-mesh for the density of states): 39 s on 16 vCPUs (AMD EPYC)."]}}